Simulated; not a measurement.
{"formula": "C18H14N4O2S", "space_group": "P-1", "property": "refractive index and optical absorption", "method": {"name": "r²SCAN+rVV10 by independent particles, moved to HSE06's gap, without excitons, local fields, phonons or spin–orbit coupling", "program": "dft", "known_error": "In our tests on three crystals of molecules or rare-gas atoms the refractive index was 6 to 9% too high, partly because their relaxed cells are denser than the measured ones."}, "notes": ["Local fields, which are strong in a molecule or a molecular ion, would lower the index most along its bonds, and can halve the birefringence, though they hardly changed a carbonate's.", "The onsets rest on HSE06's gap, which is too narrow in such crystals, and leave out excitons, which lower a real edge and so take back much of that error, or reverse it. In our two tests, that gap lay 0.3 and 0.4 eV above the measured edge of absorption.", "Coordinates of k are in the reciprocal axes of the conventional cell."], "caution": "The crystal's structure or ground state is in some doubt; see the notes after the results.", "values": {"refractive_index_at_long_wavelengths": 1.9, "electronic_permittivity": 3.62, "refractive_index_at_589_nm": 2.06, "refractive_index_at_589_nm_by_polarisation": {"at 40° from b": 1.73, "at 43° from a": 2.1, "at 50° from c": 2.31}, "birefringence_at_long_wavelengths": 0.358, "birefringence_at_589_nm": 0.578, "abbe_number": null, "onset_of_direct_absorption_at_1_per_μm_eV": 2.29, "onset_above_band_gap_eV": 0.02, "onset_of_direct_absorption_at_10_per_μm_eV": 3.04, "direct_absorption_at_589_nm_per_μm": 0, "efficiency_of_an_ideal_solar_cell_0.5_μm_thick_by_direct_absorption_percent": 15.3}, "structure": {"cell": {"a": 7.634, "b": 7.972, "c": 13.291, "alpha": 90.74, "beta": 103.67, "gamma": 100.22}, "sites": [["C", "2i", 0.042, 0.1656, 0.3825], ["C", "2i", 0.1142, 0.2541, 0.4799], ["C", "2i", 0.1187, 0.6611, 0.9209], ["C", "2i", 0.1397, 0.7024, 0.8231], ["C", "2i", 0.1701, 0.1362, 0.3273], ["C", "2i", 0.1629, 0.7877, 1.0012], ["C", "2i", 0.2038, 0.8708, 0.8012], ["C", "2i", 0.2345, 0.9524, 0.9822], ["C", "2i", 0.2618, 0.9942, 0.8839], ["C", "2i", 0.2888, 0.1095, 0.0541], ["C", "2i", 0.3309, 0.2548, 0.9836], ["C", "2i", 0.3016, 0.6046, 0.272], ["C", "2i", 0.3019, 0.3116, 0.5194], ["C", "2i", 0.3566, 0.1889, 0.3672], ["C", "2i", 0.3693, 0.7791, 0.2846], ["C", "2i", 0.369, 0.5143, 0.2044], ["C", "2i", 0.424, 0.2774, 0.4638], ["C", "2i", 0.456, 0.2426, 0.8295], ["H", "2i", 0.0654, 0.5302, 0.934], ["H", "2i", 0.12, 0.0672, 0.2523], ["H", "2i", 0.1025, 0.6043, 0.7607], ["H", "2i", 0.1425, 0.7577, 0.0775], ["H", "2i", 0.2235, 0.3316, 0.9675], ["H", "2i", 0.1774, 0.1273, 0.0894], ["H", "2i", 0.2042, 0.5443, 0.3139], ["H", "2i", 0.3263, 0.8583, 0.3377], ["H", "2i", 0.3243, 0.3772, 0.1903], ["H", "2i", 0.3474, 0.38, 0.5946], ["H", "2i", 0.4604, 0.3411, 0.0152], ["H", "2i", 0.4082, 0.1005, 0.1168], ["H", "2i", 0.4297, 0.6837, 0.5048], ["H", "2i", 0.4515, 0.1587, 0.3235], ["O", "2i", 0.0488, 0.4132, 0.6073], ["O", "2i", 0.1554, 0.8046, 0.4694], ["N", "2i", -0.0046, 0.2901, 0.5435], ["N", "2i", 0.3378, 0.1674, 0.8861], ["N", "2i", 0.4883, 0.8576, 0.2338], ["N", "2i", 0.509, 0.4126, 0.846], ["S", "2i", 0.1946, 0.9133, 0.6692]], "relaxed_in": "r²SCAN+rVV10", "starting_structure": "a measured one from the Crystallography Open Database"}, "ground_state": {"method": "r²SCAN+rVV10", "program": "dft", "energy_above_hull_meV_per_atom": 318, "magnetic_order": "none"}, "notes_on_the_results": {"notes": ["Every transition is moved up by 0.70 eV, which makes the least direct gap 2.29 eV, as in HSE06. That is also its band gap, to within 0.02 eV.", "The transition across r²SCAN+rVV10's least direct gap, at the zone-boundary point k = (0.5, −0.5, 0), is weak: its Kane energy 2|p|²/m is 0.11 eV, as a mean over polarisations. The first transition at that point whose mean Kane energy is 1 eV or more lies 1.97 eV higher.", "Some polarisation reaches 1 per μm at 2.29 eV, and each has done so by 3.64 eV. But they don't all reach it at once until 3.84 eV.", "Up to 9 eV, the mean ε₂, smoothed by 0.1 eV, has 6 peaks, of which the lowest in energy and the most prominent are 0.98 at 2.6 eV, 4.0 at 4.4 eV, 3.2 at 5.6 eV and 2.9 at 6.8 eV.", "The mean index rises by 0.0898 from 656 to 486 nm, for an Abbe number of 11.8, which doesn't count, since the crystal absorbs at or near those wavelengths.", "Sunlight (AM1.5G) offers 9.4 mA/cm² above the band gap of 2.27 eV, of which a film 500 nm thick on a mirror, with no reflection at its front, absorbs 8.4. With only the radiative loss of a perfect absorber with that gap, a film's efficiency would be 15.3%.", "The remaining notes are on the crystal's structure and ground state.", "In our tests on crystals of molecules, so narrow a gap in r²SCAN+rVV10 was typically 25 to 40% narrower than HSE06's, which may itself be too narrow."]}, "run_times": {"this_property": ["HSE06 single point with band energies (78 atoms, 12 k-points, bands at 6 k-points): 66 s on 32 vCPUs (Intel Xeon).", "r²SCAN+rVV10 single point with independent-particle optics (78 atoms, 24 k-points, 311 bands, k·p interpolation between the k-points): 75 s on 16 vCPUs (Intel Xeon).", "r²SCAN+rVV10 single point with independent-particle optics (78 atoms, 24 k-points, 1 k-point for the optics, 101 empty bands): 60 s on 16 vCPUs (Intel Xeon).", "Together these used 71 vCPU-minutes."]}}